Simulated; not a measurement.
{"formula": "HfZr2Au6", "space_group": "C2/m", "property": "electric field gradients and quadrupole couplings", "method": {"name": "r²SCAN", "program": "dft", "known_error": "These runs use's own PAW data, which differ from the ground state's."}, "notes": ["The gradients are for atoms at rest. Vzz is the tensor's principal value of largest size. A coupling is the size of eQVzz/h, for the isotope's tabulated quadrupole moment Q (Stone, IAEA, INDC(NDS)-0833, 2021). A site's number counts its element's sites in the structure's order.", "Spin–orbit coupling is left out, which can move the gradients at and beside Hf and Au. In our tests it moved some heavy elements' by next to nothing, and Bi's in Bi₂Se₃ by over half."], "caution": "Some of these results are doubtful; see the notes after them.", "structure": {"cell": {"a": 5.008, "b": 15.646, "c": 4.992, "beta": 119.84}, "sites": [["Hf", "2a", 0, 0, 0], ["Zr", "4h", 0, 0.1656, 0.5], ["Au", "4i", 0.3334, 0, 0.6672], ["Au", "8j", 0.1694, 0.3357, 0.8359]], "relaxed_in": "r²SCAN", "starting_structure": "a calculated one from the Alexandria database"}, "values": {"sites": {"Hf": {"Vzz_1e21_V_per_m2": 2.98, "asymmetry": 0.51, "isotope": "177Hf", "quadrupole_coupling_size_MHz": 243, "highest_NQR_line_MHz": 50.6}, "Zr": {"Vzz_1e21_V_per_m2": 3.92, "asymmetry": 0.07, "isotope": "91Zr", "quadrupole_coupling_size_MHz": 16.7, "highest_NQR_line_MHz": 4.99}, "Au1": {"Vzz_1e21_V_per_m2": 8.6, "asymmetry": 0.8, "Vzz_axis": "along b", "isotope": "197Au", "quadrupole_coupling_size_MHz": 114, "highest_NQR_line_MHz": 62.6}, "Au2": {"Vzz_1e21_V_per_m2": -15.5, "asymmetry": 0.5, "Vzz_axis": "at 35° to its shortest bond (to Au)", "isotope": "197Au", "quadrupole_coupling_size_MHz": 205, "highest_NQR_line_MHz": 107}}}, "ground_state": {"method": "r²SCAN", "program": "dft", "energy_above_hull_meV_per_atom": 47, "magnetic_order": "none"}, "notes_on_the_results": {"notes": ["By Löwdin's projections in the DFT code, Au1's d orbitals hold 9.56 electrons, and dxy + dx²−y² − (dxz + dyz)/2 − dz² is −0.03, with z along the axis of Vzz; Au2's d orbitals hold 9.57 electrons, and dxy + dx²−y² − (dxz + dyz)/2 − dz² is +0.04, with z along the axis of Vzz. These counts move charge from anions to cations, so they compare only between sites with like neighbours, and to about 0.03 electron. A positive imbalance makes Vzz more positive, but uneven p orbitals, which aren't counted, often outweigh it.", "The gradient at Au1 and Au2 is less sure than the known error says. Those of linear gold(I) were 11 to 38% too small, and those of square-planar gold(III) up to 1.9 mm/s off, most of all where the measured one is near zero.", "At Hf and Zr, a coarser mesh of k-points may change the gradient by up to a quarter, or by 0.04 × 10²¹ V/m² where it is small."]}, "run_times": {"this_property": ["r²SCAN single point with electric field gradients (9 atoms, 2,560 k-points): 2.4 min on 16 vCPUs (Intel Xeon).", "r²SCAN single point with electric field gradients on a coarser k-mesh as a check (9 atoms, 1,232 k-points): 38 s on 16 vCPUs (Intel Xeon).", "r²SCAN single point (9 atoms, 600 k-points): 19 s on 16 vCPUs (AMD EPYC).", "Together these used 54 vCPU-minutes."]}}